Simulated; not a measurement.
{"fragment": "TiI2", "formula": "TiI2", "face": "TiN(100)", "about": "Part of a network of reactions for the thermal atomic layer deposition of TiN on itself. The slab was cut from the crystal at rev-vdW-DF2's lattice (a = 4.230 Å), and is 6.4 Å thick, with its lowest 50% of atoms held and N and Ti outermost. In rev-vdW-DF2 it had the lowest surface energy of 6 endings with the film's own formula, of 6 low-index faces that aren't polar, each in its smallest cell. In rev-vdW-DF2's tests of this slab with Cl, CO and an adatom, a finer k-mesh than the energies' moved an energy of adsorption by up to 0.03 eV (1.4%), a wider cell (where the site was the same) by 0.010 eV (0.5%), and more held layers by 0.12 eV (6.2%), where the percentages are of those energies' mean size. Its low work function can bring the program's warning of density in the vacuum, but 7.5 Å more vacuum moved the energies of NH₃, NH₂ and Br by under 0.001 eV (0.1% of their binding). Vibrations are taken on a rigid slab, so by the reduced mass the stretch of a bond to one of its N, other than H's, can be a quarter or more too low.", "method": "Plane-wave PAW DFT. rev-vdW-DF2 made the structures and vibrations, from starts that learned potentials proposed, and r²SCAN+rVV10, optB88-vdW and RPBE are single points on those structures. optB88-vdW is close kin to rev-vdW-DF2, so their agreement shows little, and RPBE has no dispersion, so it binds large fragments too weakly. A star marks what is adsorbed. Each fragment is alone in its cell on a clean face, where a film that grows is crowded and rough. Energies are electronic, with no zero-point energy unless they say so. The slab is Ti48N48, with its lowest 48 atoms held, in a cell of 1.07 nm² by 22.5 Å, with a dipole correction. Its k-mesh is 2×2 shifted for structures and 3×3 for energies, which are extrapolated from a Gaussian smearing of 0.2 eV. Each energy had a search for lower electronic states. rev-vdW-DF2's also tested for a magnet, and the other methods have spin only where it found one. Free molecules and solids were relaxed in rev-vdW-DF2 too, in cells and meshes of their own, and each method has one cutoff for them and the slab. Atoms count as bonded within 1.22 times the sum of their covalent radii plus 0.1 Å, and hollows of different stacking aren't told apart. Wavenumbers are with the slab held still, so by the reduced mass the stretch of a bond to one of its atoms is too low, by up to about half where that atom is much the lighter.", "search": "The learned potential PET-MAD relaxed 112 starts, which were made by docking it at random sites. It then tried 64 changes to the lowest. Another learned potential relaxed 144 more starts. DFT relaxed 2 of the proposed structures.", "known_errors": ["Against 9 binding energies of H, O and small molecules on Ru, Rh and Ir, derived from measurements, the mean absolute error was 0.33 eV (29% of the mean size) in rev-vdW-DF2, 0.49 (43%) in r²SCAN+rVV10, 0.33 (29%) in optB88-vdW and 0.29 (25%) in RPBE. In rev-vdW-DF2, all of them were too strong. RPBE's error is mostly that of NH₃ and two alkanes, which it binds too weakly or not at all. In rev-vdW-DF2, 7 differences between them of over 0.2 eV (0.61 on average) were 25% off, and 100% had the right sign. So rev-vdW-DF2 missed our pass mark (0.2 eV and 25%, with differences under 50% off and 85% right in sign). Trends between faces are barely tested. No measured case had a halogen, a precursor or a large ligand, or was on Mo or a compound.", "In all 26 whole reactions that were checked against tabulated enthalpies (of metal halides, carbonyls and RuO₄), all four methods put the way from the gaseous precursor to the film too far uphill, by a mean 1.6 to 1.9 eV a molecule (47% to 57% of the mean size). Their spread doesn't show this error, and how it's shared among the steps is unknown.", "A random 75 early fragments were searched again, about three times as hard and from another seed. In rev-vdW-DF2 that found a state over 0.1 eV lower (3% of a mean formation energy) in 6 of them, by at most 0.8 eV. The larger ones among them had had about 50 to 65 starts on PET-MAD, where later ones have 112."], "formation_energy_eV": {"reaction": "Ti(solid) + 2 HI(g) → TiI2* + H2(g)", "rev-vdW-DF2": -3.66, "r²SCAN+rVV10": -4.09, "optB88-vdW": -3.91, "RPBE": -2.64, "range": "1.45 eV, 41% of their mean size (0.43 eV without RPBE)", "signs": "agree"}, "in_rev-vdW-DF2": {"bonded": "Ti to 1 N and 4 Ti; I to 1 Ti (×2)", "bonds_to_the_slab_Å": {"Ti1–N(s)": [1.89], "Ti1–Ti(s)": [2.97, 2.97, 2.98, 2.98], "I2–Ti(s)": [3.03], "I3–Ti(s)": [3.03]}, "own_bonds_Å": {"Ti1–I2": 2.65, "Ti1–I3": 2.65}, "bader_charge_e": -0.07, "bader_charges_e": {"Ti1": 1.1, "I2": -0.59, "I3": -0.59}, "work_function_eV": {"clean": 3.17, "with_it": 3.99}, "d_band_centre_of_the_bonded_atoms_when_clean_eV": 0.79, "largest_move_of_a_slab_atom_Å": 0.12, "wavenumbers_cm-1": "31 32 48 65 74 91 121 302 332", "poses_and_their_eV_above_it_on_the_structures_mesh": [["Ti to 1 N and 4 Ti; I to 1 Ti (×2)", 0.0], ["Ti to 1 N and 4 Ti; I to 1 Ti (×2)", 0.44]], "structure_Å": "Ti1 0.00 0.00 1.92; I2 0.49 -2.40 2.94; I3 -0.49 2.40 2.94; Ti(s) 0.43 -2.17 -0.07; Ti(s) -0.44 2.17 -0.07; Ti(s) 2.15 0.43 -0.08; Ti(s) -2.16 -0.43 -0.08; N(s) 0.00 0.00 0.03"}, "run_times": ["a search for a fragment's poses with the learned potential PET-MAD (99 atoms): 290 s on 16 vCPUs (Intel Xeon).", "relaxations with a learned potential, and not DFT (99 atoms): 14 s on one shared H100.", "rev-vdW-DF2 relaxation of a slab, 3 runs (96 to 99 atoms): 72 to 335 s each on 16 vCPUs (AMD EPYC, Intel Xeon).", "rev-vdW-DF2 single point on a slab, with a search for lower electronic states, 3 runs (96 to 99 atoms): 50 to 482 s each on 16 vCPUs (AMD EPYC, Intel Xeon).", "r²SCAN+rVV10 single point on a slab, with a search for lower electronic states, 2 runs (96 to 99 atoms): 131 to 223 s each on 16 vCPUs (AMD EPYC, Intel Xeon).", "optB88-vdW single point on a slab, with a search for lower electronic states, 2 runs (96 to 99 atoms): 105 to 134 s each on 16 vCPUs (Intel Xeon).", "RPBE single point on a slab, with a search for lower electronic states, 2 runs (96 to 99 atoms): 47 to 50 s each on 16 vCPUs (AMD EPYC, Intel Xeon).", "rev-vdW-DF2 force constants of an adsorbate by finite differences in the DFT code (99 atoms): 259 s on 16 vCPUs (AMD EPYC)."]}